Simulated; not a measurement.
{"formula": "Cu2InGaS4", "space_group": "I-4", "property": "large polarons", "method": {"name": "r²SCAN, by Fröhlich's model and Feynman's solution of it, from the band masses, the Born charges and the vibrations at Γ", "program": "dft", "known_error": "In our tests on six simple semiconductors and halides, the electrons' coupling lay within 20% of the value that follows from measurements in five (listed by Devreese, arXiv:cond-mat/0004497) and was half of it in CuCl (whose measured phonon we took from memory), and holes, edges of d or f bands and compounds of Pb, Bi or Po weren't tested."}, "notes": ["Spin–orbit coupling is left out. Where an edge is made of the levels of In, other than s levels, it can change that carrier's mass severalfold, and the other values change with the mass.", "Masses are in electron masses, at the polar phonons' energy from each band edge, and α is the Fröhlich coupling. The model leaves out short-range forces, which can trap a carrier whatever its α.", "The remaining notes are on the crystal's structure and ground state.", "r²SCAN puts Cu's and Ag's filled d levels too high, so such a compound's gap is typically 0.6 to 1.1 eV too narrow, and can close."], "caution": "Some of these results are doubtful; see the notes after them.", "values": {"electron_frohlich_coupling": 0.229, "electron_polaron_binding_meV": 8.5, "electron_polaron_mass_m_e": 0.15, "hole_frohlich_coupling": 0.62, "hole_polaron_binding_meV": 23, "hole_polaron_mass_m_e": 1.1, "mean_longitudinal_polar_phonon_meV": 37}, "structure": {"cell": {"a": 5.416, "c": 10.839}, "sites": [["Cu", "2a", 0, 0, 0], ["Cu", "2c", 0, 0.5, 0.25], ["In", "2b", 0, 0, 0.5], ["Ga", "2d", 0, 0.5, 0.75], ["S", "8g", 0.2342, 0.2363, 0.8685]], "relaxed_in": "r²SCAN", "starting_structure": "a calculated one from the Open Quantum Materials Database"}, "ground_state": {"method": "r²SCAN", "program": "dft", "energy_above_hull_meV_per_atom": 4, "magnetic_order": "none"}, "notes_on_the_results": {"notes": ["ε∞ is 7.92 and ε₀ is 10.6, and 1/ε∞ − 1/ε₀, as a mean over directions, is 0.0317. The longitudinal polar modes that screen most lie between 32 and 45 meV.", "Electrons, at Γ: the conductivity mass is 0.14, and α uses ⟨√m⟩² = 0.14. Summed over the polar modes, α is 0.23, and with a mean phonon of 37 meV the length √(ħ/2mω) is 27.2 Å. The polaron is bound by 8.5 meV, and its mass is 0.15.", "Holes, at Γ: the conductivity mass is 1.0, and α uses ⟨√m⟩² = 1.0. Summed over the polar modes, α is 0.62, and with a mean phonon of 37 meV the length √(ħ/2mω) is 9.9 Å. The polaron is bound by 23.3 meV, and its mass is 1.1. By direction and band, the masses run from about 0.26 to 2.6 or more, so one mass stands for them only roughly.", "Each band within 0.12 eV of an edge is calculated out to 0.4 Å⁻¹ from it, and interpolated smoothly between the calculated directions. The conductivity mass is from the carriers' mean squared speed in those bands, by Boltzmann's weights. Their kT is set to two fifths of the phonons' energy, so that a parabolic band's current would be carried at that energy.", "For the coupling and the range of masses, a band is taken as a parabola in each direction, which understates α and the polaron's mass where it flattens further out. Where it doesn't reach the phonons' energy, the parabola is fitted where it comes nearest to that, and is rough. In the coupling, a split-off band counts by its Boltzmann factor at 300 K, or is left out if it's over 0.04 eV away and flat in some direction. A polaron's mass is the conductivity mass times the factor that Feynman's whole solution gives for the ellipsoid that best fits its band.", "With so narrow a calculated gap, ε∞ and a light band's mass can be far off, and the polarons' values with them."]}, "run_times": {"this_property": ["r²SCAN DFPT Γ-point phonons, permittivity and Born charges with their ground state (8 atoms, 245 k-points, 960-point k-mesh for the field's response in a reduced basis): 10 min on 16 vCPUs (AMD EPYC).", "r²SCAN single point with band energies, 2 runs (8 atoms, 128 k-points): 15 s (bands at 49 k-points) and 65 s (bands at 169 k-points) on 4 vCPUs (Intel Xeon).", "Together these used 2.8 vCPU-hours."]}}